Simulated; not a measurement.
{"fragment": "Ta(HCl)NCl2", "formula": "TaHNCl3", "face": "ε-TaN(10-11)", "about": "Part of a network of reactions for the thermal atomic layer deposition of TaN on itself. The slab was cut from the crystal at rev-vdW-DF2's lattice (a = 5.210, c = 2.913 Å), and is 9.2 Å thick, with its lowest 58% of atoms held and N outermost. In rev-vdW-DF2 it had the lowest surface energy of 12 endings with the film's own formula, of 4 low-index faces that aren't polar, each in its smallest cell. In rev-vdW-DF2's tests of this slab with Cl, CO and an adatom, a finer k-mesh than the energies' moved an energy of adsorption by up to 0.02 eV (0.7%), a wider cell (where the site was the same) by 0.006 eV (0.3%), and more held layers by 0.03 eV (1.1%), where the percentages are of those energies' mean size. Vibrations are taken on a rigid slab, so by the reduced mass the stretch of a bond to one of its N, other than H's, can be a quarter or more too low. The film is taken to be this form of the crystal, though it may grow in another, or be amorphous.", "method": "Plane-wave PAW DFT. rev-vdW-DF2 made the structures and vibrations, from starts that learned potentials proposed, and r²SCAN+rVV10, optB88-vdW and RPBE are single points on those structures. optB88-vdW is close kin to rev-vdW-DF2, so their agreement shows little, and RPBE has no dispersion, so it binds large fragments too weakly. A star marks what is adsorbed. Each fragment is alone in its cell on a clean face, where a film that grows is crowded and rough. Energies are electronic, with no zero-point energy unless they say so. The slab is Ta48N48, with its lowest 56 atoms held, in a cell of 1.12 nm² by 27.5 Å, with a dipole correction. Its k-mesh is 2×2 shifted for structures and 3×3 shifted for energies, which are extrapolated from a Gaussian smearing of 0.2 eV. Each energy had a search for lower electronic states. rev-vdW-DF2's also tested for a magnet, and the other methods have spin only where it found one. Free molecules and solids were relaxed in rev-vdW-DF2 too, in cells and meshes of their own, and each method has one cutoff for them and the slab. Atoms count as bonded within 1.22 times the sum of their covalent radii plus 0.1 Å, and hollows of different stacking aren't told apart. Wavenumbers are with the slab held still, so by the reduced mass the stretch of a bond to one of its atoms is too low, by up to about half where that atom is much the lighter.", "search": "The learned potential PET-MAD relaxed 112 starts, which were made by docking it at random sites. It then tried 96 changes to the lowest. Another learned potential relaxed 144 more starts. DFT relaxed 5 of the proposed structures.", "known_errors": ["Against 9 binding energies of H, O and small molecules on Ru, Rh and Ir, derived from measurements, the mean absolute error was 0.33 eV (29% of the mean size) in rev-vdW-DF2, 0.49 (43%) in r²SCAN+rVV10, 0.33 (29%) in optB88-vdW and 0.29 (25%) in RPBE. In rev-vdW-DF2, all of them were too strong. RPBE's error is mostly that of NH₃ and two alkanes, which it binds too weakly or not at all. In rev-vdW-DF2, 7 differences between them of over 0.2 eV (0.61 on average) were 25% off, and 100% had the right sign. So rev-vdW-DF2 missed our pass mark (0.2 eV and 25%, with differences under 50% off and 85% right in sign). Trends between faces are barely tested. No measured case had a halogen, a precursor or a large ligand, or was on Mo or a compound.", "In all 26 whole reactions that were checked against tabulated enthalpies (of metal halides, carbonyls and RuO₄), all four methods put the way from the gaseous precursor to the film too far uphill, by a mean 1.6 to 1.9 eV a molecule (47% to 57% of the mean size). Their spread doesn't show this error, and how it's shared among the steps is unknown.", "A random 75 early fragments were searched again, about three times as hard and from another seed. In rev-vdW-DF2 that found a state over 0.1 eV lower (3% of a mean formation energy) in 6 of them, by at most 0.8 eV. The larger ones among them had had about 50 to 65 starts on PET-MAD, where later ones have 112."], "first_starts_that_became_something_else_on_PET-MAD": {"TaNCl2* + Cl* + H*": 41, "TaNCl3* + H*": 27, "TaNCl2* + HCl*": 15, "Ta(NH)Cl3*": 7, "others": 18}, "formation_energy_eV": {"reaction": "Ta(solid) + 3 HCl(g) + NH3(g) → Ta(HCl)NCl2* + 2.5 H2(g)", "rev-vdW-DF2": -5.61, "r²SCAN+rVV10": -5.94, "optB88-vdW": -5.93, "RPBE": -4.04, "range": "1.90 eV, 35% of their mean size (0.33 eV without RPBE)", "signs": "agree"}, "in_rev-vdW-DF2": {"bonded": "Ta to 2 N and 4 Ta; Cl to 1 Ta; N to 2 Ta", "bonds_to_the_slab_Å": {"Ta1–N(s)": [2.02, 2.23], "Ta1–Ta(s)": [2.73, 3.37, 3.38, 3.45], "Cl4–Ta(s)": [2.5], "N6–Ta(s)": [2.05, 2.13]}, "own_bonds_Å": {"Ta1–Cl2": 3.09, "Cl2–H3": 1.3, "Ta1–Cl4": 2.53, "Ta1–Cl5": 2.36, "Ta1–N6": 1.96}, "bader_charge_e": -0.56, "bader_charges_e": {"Ta1": 2.12, "Cl2": -0.28, "H3": 0.29, "Cl4": -0.64, "Cl5": -0.61, "N6": -1.43}, "work_function_eV": {"clean": 4.28, "with_it": 4.44}, "d_band_centre_of_the_bonded_atoms_when_clean_eV": 0.92, "largest_move_of_a_slab_atom_Å": 0.13, "wavenumbers_cm-1": "32 40 64 72 95 104 118 133 175 194 229 274 331 336 370 506 704 2772", "poses_and_their_eV_above_it_on_the_structures_mesh": [["Ta to 2 N and 4 Ta; Cl to 1 Ta; N to 2 Ta", 0.0], ["Ta to 1 N and 2 Ta; Cl to 1 Ta; N to 2 Ta", 0.25]], "structure_Å": "Ta1 0.00 0.00 1.16; Cl2 0.00 2.50 2.97; H3 0.13 1.79 4.05; Cl4 2.38 0.28 1.97; Cl5 -0.61 -0.95 3.23; N6 -1.50 1.10 0.55; Ta(s) -1.22 0.04 -1.29; Ta(s) 0.79 -2.58 -0.88; Ta(s) 0.77 2.67 -0.89; N(s) 0.84 0.61 -0.81; Ta(s) 2.96 0.02 -0.44; N(s) -0.71 -1.56 0.10; Ta(s) -2.36 2.65 -0.49"}, "doubts": ["Some of these results are doubtful; see the notes after them."], "notes_on_the_results": {"doubts": ["In DFT 1 of its 5 starts didn't stay whole, and the lowest of those became Ta(HCl)NCl* + Cl*, so this minimum may be a high and short-lived one, whose energy is no guide to how strongly the face binds it."]}, "run_times": ["a search for a fragment's poses with the learned potential PET-MAD (102 atoms): 752 s on 16 vCPUs (Intel Xeon).", "relaxations with a learned potential, and not DFT (102 atoms): 30 s on one shared H100.", "rev-vdW-DF2 relaxation of a slab, 6 runs (96 to 102 atoms): 72 to 585 s each on 16 vCPUs (AMD EPYC).", "rev-vdW-DF2 single point on a slab, with a search for lower electronic states, 3 runs (96 to 102 atoms): 88 to 674 s each on 16 vCPUs (AMD EPYC, Intel Xeon).", "r²SCAN+rVV10 single point on a slab, with a search for lower electronic states, 2 runs (96 to 102 atoms): 280 to 398 s each on 16 vCPUs (AMD EPYC, Intel Xeon).", "optB88-vdW single point on a slab, with a search for lower electronic states, 2 runs (96 to 102 atoms): 95 to 127 s each on 16 vCPUs (AMD EPYC, Intel Xeon).", "RPBE single point on a slab, with a search for lower electronic states, 2 runs (96 to 102 atoms): 103 to 111 s each on 16 vCPUs (Intel Xeon).", "rev-vdW-DF2 force constants of an adsorbate by finite differences in the DFT code (102 atoms): 1,405 s on 16 vCPUs (AMD EPYC)."]}